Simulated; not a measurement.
{"molecule": "BiF4", "what": "The cross section and rate for the ionisation of bismuth tetrafluoride by electrons, with its polarisability, in the gas", "formula": "BiF4", "about": "Each species is calculated as one molecule in vacuum, in its lowest form found. Molecules are chosen to fill series, and some have never been made.", "series": ["The ions of MF4, in the gas", "The ions of BiFₙ, in the gas"], "method": {"structure": "The lowest form found of the neutral, a doublet, from starts that the learned potential OrbMol-v2 proposed. It was relaxed in ωB97X-D3(BJ), in PySCF.", "cross_section": "The binary-encounter-Bethe (BEB) model of Kim and Rudd (Phys. Rev. A 50, 3954), a formula with no fitted constant, on the binding and kinetic energies of Hartree–Fock orbitals from PySCF 2.15.1. Those are in def2-TZVP. The level with the largest share (92%) of the orbital that ωB97X-D3(BJ)'s ion lacks is moved to ωB97M-V's vertical ionisation energy, as is any that lies above that, and the others keep Hartree–Fock's energies, which are often too deep. The rates depend strongly on those levels, so they're rougher than the peak. It's the total over all the ions that a collision gives, but leaves out excitation followed by autoionisation. Orbitals of like energies are listed together. Atoms beyond Ne have that basis uncontracted, and SBKJC core potentials, after Huo and Kim (Chem. Phys. Lett. 319, 576). Ionisation from those cores is left out.", "on_G₀W₀'s_levels": "The same sum, on ωB97X-D3(BJ)'s orbitals in that basis, with their binding energies from PySCF's G₀W₀ (density-fitted, by analytic continuation), and with no level moved. Each estimates a band of the photoelectron spectrum, without spin–orbit coupling, though beyond about 20 eV a real band often breaks up into satellites. Levels that DFT puts deeper than 40 eV only keep DFT's energies, and are marked so. A level's make-up is Löwdin's, in the free atoms' orbitals. Each spin has levels of its own, which only roughly stand for the ion's multiplets.", "dipole_and_polarisability": "ωB97M-V without its VV10 term, in PySCF, with all electrons in x2c-TZVPPall and diffuse functions. The polarisability is the electronic part alone, from the dipole in small static fields."}, "checks_against_measurements": ["On 13 measured peak cross sections of main-group molecules (etchants, CO2 and halides of Si, Ga, Ge and Sn), BEB on Hartree–Fock's levels is off by a mean of 1.54 Å² (20.6%), and it misses the limits that were set beforehand (20% in values, 50% in their differences, and 85% of those with the right sign). Its mean signed error is -9.8%, and its largest is 3.71 Å². Its differences between related molecules are 38% off, and 10 of the 11 that are clearly not zero have the right sign. On those 13, BEB on G₀W₀'s levels is off by 22.7%, and misses the limits too. On 7 more (alcohols, oxides of nitrogen and C2H2), which are too few to judge, the two are off by 12.5% and 20.6%, or 16.1% and 19.5% with a rough value for SiMe4.", "The rates, and the cross sections away from the peak, aren't checked.", "On 240 measured photoelectron bands up to 20 eV, of 50 small closed-shell molecules with no metal (matched in order), G₀W₀ is off by a mean of 0.24 eV (1.6%) and at most 1.0 eV, which passes the limit of 3% that was set beforehand. On 58 measured first bands of closed shells, many with heavy atoms, G₀W₀ is off by a mean of 0.15 eV (1.3%) and at most 0.5 eV, which passes the limit of 3% that was set beforehand. Radicals' aren't checked.", "On 16 measured polarisabilities (of hydrides, halides, three metallocenes and OsO4), ωB97M-V is off by a mean of 0.31 Å³ (3.6%), which passes the limit of 6% that was set beforehand, as do its trends. It had no case like this one, so this counts as unchecked."], "doubts": ["Some of these results are doubtful; see the notes after them."], "vertical_ionisation_energy_eV": {"ωB97M-V": 11.75, "PBE0-D3(BJ)": 11.76, "r²SCAN-D4": 11.57, "B2GP-PLYP-D3(BJ)": 11.49, "CCSD(T)": 11.19}, "Hartree–Fock_orbitals_[binding_eV,kinetic_eV,electrons]": [[12.9, 67.3, 1, "moved to the ionisation energy"], [16.2, 73.1, 3], [17.8, 82.9, 5], [18.2, 83.9, 8], [18.4, 74.7, 3], [20.1, 78.8, 3], [22.8, 41.2, 1], [24.4, 47.7, 1], [42.2, 103.1, 4], [43.5, 106.0, 4], [716.0, 1013.5, 8]], "BEB_cross_section_Å²": {"12 eV": 0.0066, "15 eV": 0.0923, "20 eV": 0.635, "30 eV": 2.77, "50 eV": 5.19, "70 eV": 6.27, "100 eV": 6.8, "200 eV": 6.29, "500 eV": 4.18, "1000 eV": 2.67}, "its_peak": {"eV": 115, "Å²": 6.84}, "BEB_rate_coefficient_for_Maxwellian_electrons_m³_per_s": {"kT = 2 eV": {"value": 1.8e-17, "with_the_methods'_highest_and_lowest_ionisation_energies": [1.7e-17, 2.2e-17]}, "kT = 3 eV": {"value": 2.6e-16, "with_the_methods'_highest_and_lowest_ionisation_energies": [2.6e-16, 2.9e-16]}, "kT = 5 eV": {"value": 3e-15, "with_the_methods'_highest_and_lowest_ionisation_energies": [3e-15, 3.2e-15]}, "kT = 10 eV": {"value": 2.6e-14, "with_the_methods'_highest_and_lowest_ionisation_energies": [2.6e-14, 2.7e-14]}}, "on_G₀W₀'s_levels": {"G₀W₀_levels_[binding_eV,kinetic_eV,electrons,make-up]": [[11.6, 79.3, 1, "61% F 2p, 37% Bi 6s"], [15.0, 84.6, 6, "99% F 2p"], [15.4, 84.0, 10, "99% F 2p"], [16.2, 69.5, 3, "83% F 2p"], [17.0, 75.5, 3, "87% F 2p"], [21.1, 42.1, 1, "52% Bi 6s, 38% F 2p"], [21.8, 41.8, 1, "53% Bi 6s, 36% F 2p"], [35.9, 103.9, 4, "92% F 2s"], [36.6, 105.2, 4, "92% F 2s"], [674.2, 1012.9, 8, "100% F 1s", "DFT's"]], "BEB_cross_section_Å²": {"12 eV": 0.00852, "15 eV": 0.0906, "20 eV": 1.45, "30 eV": 4.07, "50 eV": 6.85, "70 eV": 7.98, "100 eV": 8.45, "200 eV": 7.62, "500 eV": 4.97, "1000 eV": 3.15}, "its_peak": {"eV": 106, "Å²": 8.46}, "BEB_rate_coefficient_for_Maxwellian_electrons_m³_per_s": {"kT = 2 eV": 3.3e-17, "kT = 3 eV": 4.9e-16, "kT = 5 eV": 5.2e-15, "kT = 10 eV": 3.8e-14}, "agreement": "Its first level, at 11.64 eV, is 1% below ωB97M-V's vertical ionisation energy without its spin–orbit shift. Its peak is 24% above that on Hartree–Fock's levels, and its rate at kT = 3 eV is 91% above theirs."}, "in_ωB97M-V": {"dipole_moment_D": 0.15, "mean_polarisability_Å³": 7.24}, "atoms_in_ωB97X-D3(BJ)_Å": "Bi 0.000 0.000 0.000; F -1.673 -0.331 -1.078; F 0.580 -1.741 0.819; F 1.487 0.673 -1.187; F -0.375 1.310 1.488", "notes_on_the_results": {"doubts": ["ωB97M-V is 0.56 eV from CCSD(T) for the vertical ionisation energy, so the main value is unsure."]}, "run_times": ["ωB97X-D3(BJ) relaxations of a neutral species, with its vibrations, and its single points in four functionals and with spin–orbit coupling, and its ions at that structure, its Hartree–Fock orbitals and its dipole in small fields, in PySCF (5 atoms): 324 s on 4 vCPUs (AMD EPYC).", "ωB97X-D3(BJ) single points of a neutral and its cation, with the neutral's Hartree–Fock orbitals and G0W0 levels, in PySCF (5 atoms): 57 s on 4 vCPUs (AMD EPYC)."]}